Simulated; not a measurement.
{"formula": "Ca3Si2O7", "space_group": "Ima2", "property": "pair of antisites", "of": {"defect": "Ca and Si on each other's sites", "charge": 0}, "method": {"name": "r²SCAN supercell, relaxed in a fixed cell", "program": "dft", "known_error": "It wasn't checked against measurement; in seven tests a larger cell changed it by up to 0.34 eV, and may change it by more where the two atoms aren't neighbours or leave their sites."}, "notes": ["Two nearby atoms of unlike elements, from among Ca and Si, were exchanged in a supercell of 96 atoms that repeats every 10.2 Å, and all atoms were relaxed in the fixed cell.", "Only the neutral defect was calculated, though in a crystal with a gap a charged one may cost less.", "An element's sites are numbered in the order in which the structure lists them.", "The remaining notes are on the crystal's structure and ground state.", "The gap in r²SCAN is typically 20 to 30% too narrow, by our tests."], "structure": {"cell": {"a": 21.97, "b": 5.084, "c": 11.436}, "sites": [["Ca", "4a", 0, 0, 0], ["Ca", "4b", 0.25, 0.0011, 0.2984], ["Ca", "8c", 0.1043, 0.5031, 0.23], ["Ca", "8c", 0.1682, 0.5032, 0.5231], ["Si", "4a", 0, 0, 0.2527], ["Si", "4b", 0.25, 0.5728, 0.1092], ["Si", "8c", 0.1004, 0.0588, 0.4204], ["O", "4b", 0.25, 0.2473, 0.6095], ["O", "4b", 0.25, 0.7078, 0.9779], ["O", "8c", 0.041, 0.1878, 0.3429], ["O", "8c", 0.0419, 0.6788, 0.6716], ["O", "8c", 0.0917, 0.1931, 0.5476], ["O", "8c", 0.0962, 0.7426, 0.4156], ["O", "8c", 0.1589, 0.1983, 0.3584], ["O", "8c", 0.1912, 0.7032, 0.176]], "relaxed_in": "r²SCAN", "starting_structure": "a measured one from the Crystallography Open Database"}, "values": {"energy_to_exchange_two_nearby_atoms_eV": 4.07}, "ground_state": {"method": "r²SCAN", "program": "dft", "energy_above_hull_meV_per_atom": 1, "magnetic_order": "none"}, "notes_on_the_results": {"notes": ["The cheapest pair is Ca4–Si3 (2.95 Å), whose exchange takes 4.07 eV.", "The mean distance to the atoms that were nearest to each site goes from 2.38 to 2.18 Å with Si on Ca4's site (6 O, which end at 1.61 to 3.31 Å) and from 1.64 to 2.23 Å with Ca on Si3's site (4 O, which end at 2.08 to 2.31 Å). The distances that shorten by 0.4 Å or more, to under 3.6 Å, are 3 O–Si from 2.35 to 1.66 Å, 1 O–Si from 2.45 to 1.63 Å, 1 Ca–Si from 3.63 to 3.18 Å, 2 Ca–O from 3.66 to 3.20 Å, 1 Ca–O from 4.13 to 3.47 Å, 1 O–Si from 3.48 to 3.00 Å and 12 more, which may include new bonds. Besides, 4 O move by 0.6 to 1.3 Å.", "The crystal's gap in r²SCAN is 5.36 eV, and the swap leaves 6.0 electrons in it, about 0.5 eV above the valence band (from 0.3 to 0.7 eV in this cell). Further filled levels lie up to about 0.2 eV above the valence band.", "A learned potential (PET-OMat) gave DFT its first guesses. It also pushed the atoms around this pair to look for other minima, and the lowest that it reached in that way led DFT to a higher form. Also relaxed: Ca4–Si3 (2.95 Å) from a pushed guess, 0.32 eV higher; Ca4–Si2 (2.97 Å), 0.94 eV higher. Further pairs were relaxed only with that potential, which puts Ca3–Si1 (3.42 Å), Ca4–Si1 (4.53 Å), Ca2–Si3 (3.58 Å) and 12 more higher, though it can misrank them."]}, "run_times": {"this_property": ["The learned potential PET-OMat, relaxations of a supercell with an antisite pair (96 atoms, 17 defect positions): 3.6 min on 16 vCPUs (AMD EPYC).", "r²SCAN relaxation in a fixed cell, 4 runs (96 atoms, 6 k-points): from 36 s to 51 s (both of those: 6 steps) on 16 vCPUs (AMD EPYC), summing to 3.0 min.", "r²SCAN single point, 8 runs: from 22 s (48 atoms, 30 k-points) to 73 s (96 atoms, 6 k-points, spin-polarised) on 16 vCPUs (AMD EPYC), summing to 5.9 min.", "r²SCAN single point (48 atoms, 12 k-points): 76 s on 4 vCPUs (AMD EPYC).", "Together these used 3.4 vCPU-hours.", "Its runs, timed or not, include those on the perfect crystal."]}}